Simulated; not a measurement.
{"formula": "Tl3AgI5", "space_group": "P-62c", "property": "electric field gradients and quadrupole couplings", "method": {"name": "r²SCAN+rVV10", "program": "dft", "known_error": "In our tests on 74 crystals, 83 quadrupole couplings of various elements lay typically 10% from the measured ones, and within 25% four times in five, though small ones can be far off."}, "notes": ["The gradients are for atoms at rest. Vzz is the tensor's principal value of largest size. A coupling is the size of eQVzz/h, for the isotope's tabulated quadrupole moment Q (Stone, IAEA, INDC(NDS)-0833, 2021). A site's number counts its element's sites in the structure's order.", "Spin–orbit coupling is left out, which can move the gradients at and beside Tl and I. In our tests it moved some heavy elements' by next to nothing, and Bi's in Bi₂Se₃ by over half.", "We haven't compared a gradient at Tl1 and Tl2 with measurement, so the known error doesn't cover it.", "The remaining notes are on the crystal's structure and ground state.", "r²SCAN+rVV10 puts Cu's and Ag's filled d levels too high, so such a compound's gap is typically 1 to 2 eV too narrow, and can close."], "caution": "Some of these results are doubtful; see the notes after them.", "values": {"sites": {"Tl1": {"Vzz_1e21_V_per_m2": 3.49, "asymmetry": 0.95}, "Tl2": {"Vzz_1e21_V_per_m2": -2.56, "asymmetry": 0.1}, "Ag": {"Vzz_1e21_V_per_m2": 1.24, "asymmetry": 0.0}, "I1": {"Vzz_1e21_V_per_m2": 28.4, "asymmetry": 0.0, "Vzz_axis": "along c (towards a neighbouring I)", "isotope": "127I", "quadrupole_coupling_size_MHz": 472, "highest_NQR_line_MHz": 141}, "I2": {"Vzz_1e21_V_per_m2": 101, "asymmetry": 0.0, "Vzz_axis": "along c (towards a neighbouring I)", "isotope": "127I", "quadrupole_coupling_size_MHz": 1687, "highest_NQR_line_MHz": 506}, "I3": {"Vzz_1e21_V_per_m2": 10.5, "asymmetry": 0.19, "Vzz_axis": "at right angles to c", "isotope": "127I", "quadrupole_coupling_size_MHz": 174, "highest_NQR_line_MHz": 51.8}, "I4": {"Vzz_1e21_V_per_m2": 8.52, "asymmetry": 0.24, "Vzz_axis": "at right angles to c", "isotope": "127I", "quadrupole_coupling_size_MHz": 142, "highest_NQR_line_MHz": 42.0}}}, "structure": {"cell": {"a": 10.432, "c": 13.237}, "sites": [["Tl", "6g", 0.3725, 0, 0], ["Tl", "6h", 0.0268, 0.6369, 0.25], ["Ag", "4e", 0, 0, 0.1223], ["I", "4f", "1/3", "2/3", 0.1067], ["I", "4f", "1/3", "2/3", 0.6403], ["I", "6g", 0.7499, 0, 0], ["I", "6h", 0.2503, 0.0048, 0.25]], "relaxed_in": "r²SCAN+rVV10", "starting_structure": "a calculated one from the Materials Project"}, "ground_state": {"method": "r²SCAN+rVV10", "program": "dft", "energy_above_hull_meV_per_atom": 0, "magnetic_order": "none"}, "notes_on_the_results": {"notes": ["By Löwdin's projections, I1's p orbital along the axis of Vzz holds 1.62 electrons, and the two across it 1.78 each on average; I2's p orbital along the axis of Vzz holds 1.25 electrons, and the two across it 1.85 each on average; I3's p orbital along the axis of Vzz holds 1.77 electrons, and the two across it 1.77 each on average. These counts move charge from anions to cations, so they compare only between sites with like neighbours, and to about 0.03 electron. In our tests such counts followed large changes of a gradient, but not always those of about 10%.", "Where the asymmetry is near 1, Vzz's sign and axis say little."]}, "run_times": {"this_property": ["r²SCAN+rVV10 single point with electric field gradients (36 atoms, 48 k-points): 77 s on 16 vCPUs (Intel Xeon).", "r²SCAN+rVV10 single point (36 atoms, 48 k-points): 79 s on 16 vCPUs (Intel Xeon).", "Together these used 42 vCPU-minutes."]}}